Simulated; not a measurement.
{"formula": "NiFeTe2", "space_group": "P-4m2", "property": "plasma frequency and Fermi velocity", "method": {"name": "r²SCAN+rVV10", "program": "The DFT code and BoltzTraP2 26.3.1", "known_error": "In our tests on 28 metals, its plasma frequencies missed the measured ones by 13% in the median and were mostly too high, most of all in the magnets Fe and FeSn, at 1.7 and 2.6 times the measured."}, "notes": ["BoltzTraP2 interpolated the bands from 278 irreducible k-points. The sums over the Fermi surface are at 300 K, without spin–orbit coupling. The plasma frequency is Drude's, unscreened. All electrons are taken to have one mean free path λ, which isn't calculated. Correlations that make electrons heavier are left out.", "These are the figures of the magnetic order that is given, and can change much with that order.", "The remaining notes are on the crystal's structure and ground state.", "r²SCAN+rVV10 can give a metal moments that are too large, or that the real one lacks, and can choose the wrong order."], "values": {"plasma_frequency_eV": 2.32, "rms_fermi_velocity_1e5_m_per_s": 2.46, "resistivity_times_mean_free_path_1e-16_ohm_m2": 23.8, "lowest_plasma_frequency_eV": 1.48, "highest_plasma_frequency_eV": 2.65, "resistivity_times_mean_free_path_along_best_axis_1e-16_ohm_m2": 18.6, "resistivity_times_mean_free_path_along_worst_axis_1e-16_ohm_m2": 53.3}, "structure": {"cell": {"a": 3.8, "c": 6.243}, "sites": [["Ni", "1a", 0, 0, 0], ["Fe", "1b", 0.5, 0.5, 0], ["Te", "2g", 0, 0.5, 0.2733]], "relaxed_in": "r²SCAN+rVV10", "starting_structure": "a calculated one from the Alexandria database"}, "ground_state": {"method": "r²SCAN+rVV10", "program": "dft", "energy_above_hull_meV_per_atom": 58, "magnetic_order": "antiferromagnetic"}, "notes_on_the_results": {"notes": ["The plasma frequency is 2.65 eV in the ab plane and 1.48 along c, with a root mean square of 2.32. On their own k-mesh, these sums have 0.77 states per eV and atom at the Fermi level.", "The resistivity times λ is 18.6 × 10⁻¹⁶ Ω m² in the ab plane and 53.3 along c, with a harmonic mean of 23.8."]}, "run_times": {"this_property": ["r²SCAN+rVV10 single point with band energies, 5 runs (8 atoms, 1,176 k-points, spin-polarised): from 28 s (bands at 46 k-points) to 55 s (bands at 320 k-points) on 16 vCPUs (AMD EPYC), summing to 3.5 min.", "BoltzTraP2, band interpolation and Boltzmann transport, 3 runs (8 atoms, 8 bands): from 4 s (46 irreducible k-points) to 5 s (278 irreducible k-points) on 4 vCPUs (AMD EPYC), summing to 13 s.", "Together these used 57 vCPU-minutes."]}}